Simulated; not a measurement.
{"material": "Pm-3m ZrRh₃(100) on P2₁3 CoSi(100)", "family": "joints between two conductors", "design": {"substrate": "CoSi", "film": "ZrRh3", "fit": 1}, "method": "One abrupt interface between two stoichiometric slabs in vacuum, at 0 K, with the film strained to the substrate. Indices are on the axes of each space group's standard setting. Each crystal was relaxed beforehand in r²SCAN+rVV10 in VASP. The learned potential PET-MAD ranked its faces and endings, and with D3 chose the arrangement, and but for magnetic metals and some other magnets set the film's thinning and inner displacements and each slab's far face, which DFT holds as they are. r²SCAN+rVV10 in our DFT code (PAW, 480 eV, dipole correction) relaxed up to 6 Å on each side of the interface, and the same atoms of each slab alone, for up to three pairs of endings. The values are those of the pair with the highest work of separation less the cost of its two cuts, which is the potential's less what the bare slabs gain in DFT.", "check_against_measurements": {"summary": "The works were compared with published values for 30 pairs. The 6 pairs of solid elements, whose values rest on estimated surface energies, were 0.27 J/m² off (root mean square), but the 24 of a metal on a carbide, nitride or boride, mostly measured as liquid drops and then raised by 28% (the median by which the solid metals' calculated surface energies exceed their liquids' measured surface tensions), were 1.3 J/m² too high on average, and their differences hardly beat predicting none (1.15 against 1.26 J/m²). The work functions of 41 faces, nearly all of elements, were 0.31 eV off, and 0.11 eV too low on average. Works between other compounds, and the distance, are unchecked. About a fifth of the library was added after this comparison: most of its magnets, ordered alloys and semimetals, every crystal of over 24 atoms, and those with Pr, Nd or a noble gas.", "properties": {"work of separation": {"bar": "missed, with an error in a change of 1.18 J/m², against a bar of 0.45 and 1.44 for predicting no change", "least_change_taken_as_resolved": "1.45 J/m²"}, "contact potential": {"bar": "missed, with an error in a change of 0.41 eV, against a bar of 0.30 and 0.82 for predicting no change", "least_change_taken_as_resolved": "0.45 eV"}}}, "warnings": ["Nothing tests how far the two crystals would react in time, or whether this interface could be grown. Other faces, endings or oxygen contents can give very different values."], "substrate": {"formula": "CoSi", "space_group": "P2_13", "lattice_lengths_A": [4.376, 4.376, 4.376], "face": "(100)", "cells_in_the_ending": 1, "outer_planes_before_relaxing": "CoSi, CoSi at 0.9 Å, CoSi at 2.2 Å", "on_the_relaxed_bare_face": "each element's outermost atom lies at a depth of 0.0 Å for Si and 0.0 Å for Co", "bare_work_function_eV": 4.6}, "film": {"formula": "ZrRh3", "space_group": "Pm-3m", "lattice_lengths_A": [3.922, 3.922, 3.922], "face": "(100)", "cells_in_the_ending": 1, "outer_planes_before_relaxing": "Rh₂, ZrRh at 2.0 Å", "on_the_relaxed_bare_face": "each element's outermost atom lies at a depth of 0.0 Å for Rh and 1.8 Å for Zr", "note": "The lattice lengths are the unstrained crystal's, and the bare levels the strained film's.", "bare_work_function_eV": 4.78}, "fit": "5 cells of ZrRh₃(100) on 4 of CoSi(100), with [02-1] along [010], in 76.6 Å² and 156 atoms; the film is strained by −0.2% and −0.2% in the plane and +0.3% along its normal", "values": {"work_of_separation_J_per_m2": 4.25, "shortest_distance_across_A": 2.23, "contact_potential_eV": 0.18}, "standard_errors": {}, "definitions": {"work_of_separation_J_per_m2": "The energy to part the interface into two relaxed slabs, with the film still strained.", "shortest_distance_across_A": "The shortest distance between an atom of the substrate and one of the film.", "contact_potential_eV": "The film's work function less the substrate's, on the bare faces that join."}, "search": ["the learned potential PET-MAD, with D3's dispersion, relaxed 32 placings of 2 pairs of endings, and has a work of separation of 4.58 J/m² for this one", "CoSi ends, before relaxing and in one cell of its face, in CoSi, CoSi at 0.9 Å, CoSi at 2.2 Å", "ZrRh₃ ends, before relaxing and in one cell of its face, in Rh₂, ZrRh at 2.0 Å"], "other_endings": ["in the same DFT with ZrRh₃ ending in ZrRh, Rh₂ at 2.0 Å, which ranks 0.32 J/m² behind: contact potential −0.05 eV and work of separation 3.95 J/m², with a bare work function of 4.55 eV for ZrRh₃ and Rh–Si nearest across (its joined cell's furthest atom, of Rh, moved 0.42 Å)"], "bonding": "shortest distance across 2.23 Å (Rh–Si, the film's atom first); contacts within 1.17 times their covalent radii and 0.7 Å of both atoms' shortest: Rh–Si 26.1 per nm² at 2.23–2.95 Å, Rh–Co 22.2 per nm² at 2.29–2.89 Å", "structure": {"cell_A": [[8.752, 0.0, 0.0], [0.0, 8.752, 0.0], [0.0, 0.0, 38.4]], "symbols": "Co Si Si Co Co Si Si Co Co Si Si Co Co Si Si Co Co Si Si Co Co Si Si Co Co Si Si Co Co Si Si Co Co Si Si Co Co Si Si Co Co Si Si Co Co Si Si Co Co Si Si Co Co Si Si Co Co Si Si Co Co Si Si Co Co Si Si Co Co Si Si Co Co Si Si Co Co Si Si Co Co Si Si Co Co Si Si Co Co Si Si Co Co Si Si Co Zr Rh Rh Rh Zr Rh Rh Rh Zr Rh Rh Rh Zr Rh Rh Rh Zr Rh Rh Rh Zr Rh Rh Rh Zr Rh Rh Rh Zr Rh Rh Rh Zr Rh Rh Rh Zr Rh Rh Rh Zr Rh Rh Rh Zr Rh Rh Rh Zr Rh Rh Rh Zr Rh Rh Rh Zr Rh Rh Rh", "substrate_atoms": 96, "positions_from_the_learned_potential_A": [[0.47, 1.76, 7.64], [2.67, 2.56, 7.57], [0.42, 3.94, 8.22], [2.64, 0.42, 8.45], [1.74, 2.65, 9.73], [3.97, 1.77, 9.71], [1.77, 0.41, 10.53], [3.92, 3.9, 10.61], [0.46, 1.72, 11.86], [2.6, 2.59, 11.9], [0.41, 3.97, 12.72], [2.64, 0.46, 12.76], [1.73, 2.64, 14.04], [3.97, 1.78, 14.08], [1.79, 0.4, 14.91], [3.92, 3.91, 14.94], [0.48, 1.71, 16.19], [2.63, 2.57, 16.29], [0.42, 3.96, 17.05], [2.65, 0.45, 17.16], [1.74, 2.66, 18.34], [3.85, 1.74, 18.75], [1.78, 8.75, 19.61], [3.78, 3.98, 19.15], [0.47, 6.13, 7.64], [2.67, 6.94, 7.57], [0.42, 8.32, 8.22], [2.64, 4.79, 8.45], [1.74, 7.03, 9.73], [3.97, 6.15, 9.71], [1.77, 4.78, 10.53], [3.92, 8.28, 10.61], [0.46, 6.1, 11.86], [2.6, 6.97, 11.9], [0.41, 8.34, 12.72], [2.64, 4.83, 12.76], [1.73, 7.02, 14.04], [3.97, 6.15, 14.08], [1.78, 4.77, 14.89], [3.91, 8.28, 14.95], [0.46, 6.08, 16.17], [2.59, 6.99, 16.26], [0.4, 8.36, 17.09], [2.64, 4.87, 17.05], [1.66, 6.99, 18.3], [3.98, 6.11, 18.55], [1.67, 4.93, 19.11], [4.02, 8.22, 19.19], [4.85, 1.76, 7.64], [7.05, 2.56, 7.57], [4.79, 3.94, 8.22], [7.02, 0.42, 8.45], [6.11, 2.65, 9.73], [8.34, 1.77, 9.71], [6.14, 0.41, 10.53], [8.29, 3.9, 10.61], [4.83, 1.72, 11.86], [6.97, 2.59, 11.9], [4.79, 3.97, 12.72], [7.02, 0.46, 12.76], [6.11, 2.64, 14.04], [8.34, 1.78, 14.08], [6.16, 0.4, 14.89], [8.29, 3.91, 14.94], [4.83, 1.7, 16.17], [6.97, 2.61, 16.26], [4.77, 3.99, 17.09], [7.01, 0.48, 17.06], [6.03, 2.61, 18.29], [8.37, 1.71, 18.53], [6.06, 0.56, 19.14], [8.41, 3.8, 19.18], [4.85, 6.13, 7.64], [7.05, 6.94, 7.57], [4.79, 8.32, 8.22], [7.02, 4.79, 8.45], [6.11, 7.03, 9.73], [8.34, 6.15, 9.71], [6.14, 4.78, 10.53], [8.29, 8.28, 10.61], [4.83, 6.1, 11.86], [6.97, 6.97, 11.9], [4.79, 8.34, 12.72], [7.02, 4.83, 12.76], [6.11, 7.02, 14.04], [8.34, 6.15, 14.08], [6.16, 4.78, 14.91], [8.29, 8.28, 14.94], [4.86, 6.09, 16.2], [7.0, 6.95, 16.31], [4.79, 8.33, 17.07], [7.03, 4.82, 17.17], [6.1, 7.02, 18.39], [8.23, 6.1, 18.76], [6.18, 4.39, 19.55], [8.18, 8.34, 19.15], [7.8, 0.57, 30.75], [6.93, 6.69, 30.83], [8.68, 7.57, 28.91], [6.05, 8.44, 28.91], [7.8, 0.57, 26.92], [6.92, 6.69, 26.94], [8.68, 7.57, 24.97], [6.05, 8.44, 24.99], [7.81, 0.6, 22.99], [6.93, 6.71, 23.08], [8.68, 7.5, 21.22], [6.02, 8.33, 21.14], [0.8, 5.82, 30.75], [8.68, 3.19, 30.83], [1.67, 4.07, 28.91], [7.8, 4.94, 28.91], [0.8, 5.82, 26.92], [8.68, 3.19, 26.94], [1.68, 4.06, 24.99], [7.8, 4.93, 24.99], [0.87, 5.78, 23.07], [8.64, 3.17, 22.98], [1.69, 3.99, 21.13], [7.8, 5.09, 21.15], [4.3, 7.57, 30.75], [3.43, 4.94, 30.83], [5.17, 5.82, 28.91], [2.55, 6.69, 28.91], [4.3, 7.57, 26.92], [3.42, 4.94, 26.94], [5.17, 5.82, 24.98], [2.56, 6.7, 24.98], [4.25, 7.56, 23.02], [3.44, 4.95, 22.98], [5.04, 5.89, 20.78], [2.48, 6.66, 20.83], [6.05, 4.07, 30.75], [5.18, 1.44, 30.83], [6.92, 2.32, 28.91], [4.3, 3.19, 28.91], [6.05, 4.07, 26.92], [5.17, 1.44, 26.94], [6.93, 2.32, 24.98], [4.32, 3.2, 24.97], [6.06, 4.09, 22.98], [5.22, 1.41, 23.05], [6.85, 2.33, 20.84], [4.32, 3.14, 21.23], [2.55, 2.32, 30.75], [1.68, 8.44, 30.83], [3.42, 0.57, 28.91], [0.8, 1.44, 28.91], [2.55, 2.32, 26.92], [1.67, 8.44, 26.94], [3.43, 0.56, 24.98], [0.78, 1.43, 24.98], [2.51, 2.31, 23.1], [1.67, 8.45, 22.96], [3.45, 0.71, 21.16], [0.67, 1.6, 20.76]], "relaxed_positions_A": [[0.47, 1.76, 7.64], [2.67, 2.56, 7.57], [0.42, 3.94, 8.22], [2.64, 0.42, 8.45], [1.74, 2.65, 9.73], [3.97, 1.77, 9.71], [1.77, 0.41, 10.53], [3.92, 3.9, 10.61], [0.46, 1.72, 11.86], [2.6, 2.59, 11.9], [0.41, 3.97, 12.72], [2.64, 0.46, 12.76], [1.73, 2.64, 14.04], [3.97, 1.78, 14.08], [1.78, 0.41, 14.91], [3.92, 3.92, 14.95], [0.46, 1.72, 16.23], [2.62, 2.57, 16.29], [0.4, 3.97, 17.07], [2.65, 0.45, 17.14], [1.72, 2.68, 18.35], [3.84, 1.75, 18.68], [1.74, 8.6, 19.83], [3.77, 3.97, 19.21], [0.47, 6.13, 7.64], [2.67, 6.94, 7.57], [0.42, 8.32, 8.22], [2.64, 4.79, 8.45], [1.74, 7.03, 9.73], [3.97, 6.15, 9.71], [1.77, 4.78, 10.53], [3.92, 8.28, 10.61], [0.46, 6.1, 11.86], [2.6, 6.97, 11.9], [0.41, 8.34, 12.72], [2.64, 4.83, 12.76], [1.73, 7.02, 14.04], [3.97, 6.15, 14.08], [1.78, 4.78, 14.89], [3.92, 8.29, 14.95], [0.45, 6.08, 16.2], [2.59, 6.99, 16.27], [0.4, 8.37, 17.11], [2.64, 4.86, 17.08], [1.64, 6.99, 18.33], [3.96, 6.12, 18.59], [1.67, 4.92, 19.13], [3.97, 8.26, 19.22], [4.85, 1.76, 7.64], [7.05, 2.56, 7.57], [4.79, 3.94, 8.22], [7.02, 0.42, 8.45], [6.11, 2.65, 9.73], [8.34, 1.77, 9.71], [6.14, 0.41, 10.53], [8.29, 3.9, 10.61], [4.83, 1.72, 11.86], [6.97, 2.59, 11.9], [4.79, 3.97, 12.72], [7.02, 0.46, 12.76], [6.11, 2.64, 14.04], [8.34, 1.78, 14.08], [6.16, 0.4, 14.89], [8.29, 3.92, 14.95], [4.83, 1.7, 16.19], [6.97, 2.6, 16.26], [4.77, 4.0, 17.1], [7.0, 0.47, 17.11], [6.01, 2.6, 18.3], [8.37, 1.71, 18.57], [6.03, 0.58, 19.18], [8.42, 3.81, 19.24], [4.85, 6.13, 7.64], [7.05, 6.94, 7.57], [4.79, 8.32, 8.22], [7.02, 4.79, 8.45], [6.11, 7.03, 9.73], [8.34, 6.15, 9.71], [6.14, 4.78, 10.53], [8.29, 8.28, 10.61], [4.83, 6.1, 11.86], [6.97, 6.97, 11.9], [4.79, 8.34, 12.72], [7.02, 4.83, 12.76], [6.11, 7.02, 14.04], [8.34, 6.15, 14.08], [6.16, 4.79, 14.92], [8.29, 8.29, 14.96], [4.85, 6.1, 16.23], [6.99, 6.95, 16.34], [4.78, 8.33, 17.08], [7.02, 4.82, 17.21], [6.07, 7.05, 18.45], [8.22, 6.09, 18.76], [6.19, 4.33, 19.62], [8.17, 8.31, 19.2], [7.82, 0.54, 30.81], [6.94, 6.67, 30.88], [8.69, 7.54, 28.96], [6.07, 8.42, 28.96], [7.82, 0.54, 26.97], [6.94, 6.67, 26.99], [8.69, 7.55, 25.01], [6.07, 8.43, 25.05], [7.81, 0.59, 23.03], [6.94, 6.68, 23.15], [8.69, 7.49, 21.29], [6.05, 8.26, 21.14], [0.82, 5.79, 30.81], [8.69, 3.17, 30.88], [1.69, 4.04, 28.96], [7.82, 4.92, 28.96], [0.81, 5.79, 26.97], [8.69, 3.17, 26.99], [1.7, 4.04, 25.04], [7.81, 4.9, 25.03], [0.9, 5.74, 23.13], [8.65, 3.15, 23.05], [1.67, 3.97, 21.16], [7.82, 5.07, 21.21], [4.32, 7.54, 30.81], [3.44, 4.92, 30.88], [5.19, 5.79, 28.96], [2.57, 6.67, 28.96], [4.31, 7.54, 26.97], [3.44, 4.92, 26.99], [5.19, 5.79, 25.03], [2.57, 6.67, 25.03], [4.27, 7.53, 23.08], [3.46, 4.93, 23.02], [5.07, 5.87, 20.8], [2.53, 6.58, 20.87], [6.07, 4.04, 30.81], [5.19, 1.42, 30.88], [6.94, 2.29, 28.96], [4.32, 3.17, 28.96], [6.06, 4.04, 26.97], [5.19, 1.42, 26.99], [6.94, 2.3, 25.04], [4.33, 3.17, 25.01], [6.07, 4.06, 23.01], [5.24, 1.4, 23.1], [6.88, 2.28, 20.86], [4.31, 3.1, 21.26], [2.57, 2.29, 30.81], [1.69, 8.42, 30.88], [3.44, 0.54, 28.96], [0.82, 1.42, 28.96], [2.56, 2.29, 26.97], [1.69, 8.42, 26.99], [3.44, 0.54, 25.02], [0.8, 1.41, 25.02], [2.52, 2.3, 23.14], [1.68, 8.42, 23.03], [3.47, 0.65, 21.22], [0.69, 1.59, 20.77]], "largest_force_eV_per_A": 0.06}, "run_times": ["structure search with the learned potential PET-MAD and D3 (156 atoms): 247 s on 16 vCPUs (AMD EPYC).", "r²SCAN+rVV10 relaxation of a slab in our DFT code, 5 runs (60 to 156 atoms): 54 to 899 s each on 16 vCPUs (AMD EPYC, Intel Xeon).", "r²SCAN+rVV10 single point of a slab in our DFT code, 5 runs (60 to 156 atoms): 39 to 700 s each on 16 vCPUs (AMD EPYC, Intel Xeon)."]}